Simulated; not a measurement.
{"formula": "Ca3Ir7B2", "space_group": "R-3m", "property": "orbital make-up of the electronic states", "method": {"name": "r²SCAN, with Löwdin's projections of the states", "program": "our DFT code", "known_error": "In our tests on 61 crystals, our DFT code and VASP agreed within 0.05 eV on a centre and 1 point on a share nine times in ten, but another choice of orbitals often changes a share by 10 to 60% of itself, and typically moves a centre by 0.1 eV, or by 0.3 for an early metal's d and 0.7 for a metal's p."}, "notes": ["Our DFT code projects the states on free atoms' orbitals, made orthogonal by Löwdin's method, and our own script averages over energy, so counts and shares are approximate.", "A shell's centre is the mean energy of the middle 80% of its filled states, over all its element's atoms, and its marks are the means around their 10% and 90% points. Its count includes its share of the bonds, so a formally empty shell has one too.", "Energies are from the Fermi level, and states are counted down to −12 eV, or −17 for B 2p. A shell may have gaps between its marks, so its centre is a mean and needn't be a level. Weight in a distant band can pull a mark far out, and the centre too.", "Densities of states are of both spins, and are converged to about 5%, except beside narrow peaks and in dips. Those at the Fermi level are averaged over about 0.1 eV, so beside a steep edge they take in its tail.", "The rest of the states lies in shells that aren't named, such as most elements' outer s, or in no orbital, as between the atoms. Most metals' empty p shells aren't projected on, so their neighbours' counts and shares take in part of that weight.", "The empty d shell of Ca is projected on for the shares, and not for the counts.", "The d shell of Ca is wide enough to take in part of the neighbours' states, so its weight at the Fermi level can be too high.", "These states are calculated without spin–orbit coupling, which would split Ir 5d."], "structure": {"cell": {"a": 5.396, "c": 22.361}, "sites": [["Ca", "3a", 0, 0, 0], ["Ca", "6c", 0, 0, 0.1413], ["Ir", "3b", 0, 0, 0.5], ["Ir", "18h", 0.1658, 0.8342, 0.264], ["B", "6c", 0, 0, 0.3362]], "relaxed_in": "r²SCAN", "starting_structure": "a calculated one from the Alexandria database"}, "values": {"filled_shells": {"Ir 5d": {"electrons_per_atom": 8.1, "centre_eV": -2.92, "lower_mark_eV": -5.6, "upper_mark_eV": -0.6}, "B 2p": {"electrons_per_atom": 2.5, "centre_eV": -4.97, "lower_mark_eV": -7.2, "upper_mark_eV": -1.6}}, "states_at_the_fermi_level_per_eV_per_atom": 0.55, "mean_states_per_eV_per_atom_in_ranges_from_the_fermi_level": {"−1.5 to 0 eV": 0.94, "−0.3 to 0 eV": 0.76, "0 to 0.3 eV": 0.51, "0 to 1.5 eV": 0.45}, "shares_at_the_fermi_level_percent": {"Ir 5d": 82, "Ca 3d": 6, "B 2p": 4, "the rest": 8}, "states_at_the_fermi_level_per_eV_per_atom_of_its_element": {"Ca 3d": 0.12, "Ir 5d": 0.77, "B 2p": 0.15}}, "ground_state": {"method": "r²SCAN", "program": "our DFT code", "energy_above_hull_meV_per_atom": 71, "magnetic_order": "none"}, "notes_on_the_results": {"notes": ["Within 1.5 eV of the Fermi level the density of states, per eV and atom and averaged over about 0.1 eV, is highest (1.13) at −0.85 eV. Within 1.5 eV of the Fermi level it is lowest (0.22) at the upper end of that range."]}, "run_times": {"this_property": ["Our DFT code, r²SCAN single point with density of states, 2 runs (12 atoms, 8×8×8 k-mesh, 14×14×14 k-mesh for the density of states): 21 to 34 s each on 16 vCPUs.", "Of these, the runs added for the analysis of the shells (methods run: r²SCAN) used 5.6 vCPU-minutes.", "Of these, the runs added for the analysis of the Fermi level (methods run: r²SCAN) used 9.1 vCPU-minutes.", "A calculation may also rest on runs that weren't added for it."]}}